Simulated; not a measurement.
{"formula": "Er2CdS4", "space_group": "Fd-3m", "property": "relaxed structure and ground state", "method": {"name": "rVV10", "program": "VASP 6.6.1", "in_general": "The crystal is relaxed with density functional theory in VASP, a plane-wave PAW code, using rVV10, a nonlocal van der Waals functional, with spin. DFT starts from a learned potential's guess (PET-MAD or PET-OMat) where that lies near the starting structure, and from the starting structure too where the guess goes far. A few collinear magnetic orders are tried wherever a moment survives, and the relaxation keeps the starting symmetry unless such an order lowers it. All this is at 0 K, for perfectly ordered crystals, without zero-point energy, spin–orbit coupling or a Hubbard U. VASP gives the energies, forces and stresses, and our own optimiser moves the atoms and the cell, with the stress corrected for the finite cutoff.", "caveats": ["Holding 4f in the core can leave false steps in formation energy against La and Lu, which keep it in the valence. We haven't measured them in rVV10. A frozen 4f shell overstates the lanthanides' contraction. In our r²SCAN tests against measured cells, insulators' volumes were typically 2% too large with Pr or Nd and 1 to 2% too small with Dy to Tm, against 0.5% too large with Y, La or Lu.", "Our PAW files hold the 4f electrons of Er in the core, as those of a trivalent ion, so its 4f moments and levels are left out unless a method treats that shell by name."]}, "notes": ["Er is calculated as trivalent, with its 4f electrons held in the core, so their moment and levels are left out.", "Holding 4f in the core can leave false steps in formation energy against La and Lu, which keep it in the valence. We haven't measured them in rVV10. A frozen 4f shell overstates the lanthanides' contraction. In our r²SCAN tests against measured cells, insulators' volumes were typically 2% too large with Pr or Nd and 1 to 2% too small with Dy to Tm, against 0.5% too large with Y, La or Lu."], "values": {"volume_Å3_per_atom": 25.37, "density_g_per_cm3": 5.38, "formation_energy_eV_per_atom": -1.739, "band_gap_eV": 1.1, "least_direct_gap_eV": 1.1, "magnetic_order_without_4f_moments": "none"}, "structure": {"origin_choice": 2, "cell": {"a": 11.242}, "sites": [["Er", "16c", 0, 0, 0], ["Cd", "8b", 0.375, 0.375, 0.375], ["S", "32e", 0.2424, 0.2424, 0.2424]], "relaxed_in": "rVV10", "starting_structure": "a measured one from the Crystallography Open Database", "before_relaxation": {"space_group": "Fd-3m", "origin_choice": 2, "cell": {"a": 11.1}, "sites": [["Er", "16c", 0, 0, 0], ["Cd", "8b", 0.375, 0.375, 0.375], ["S", "32e", 0.2409, 0.2409, 0.2409]]}}, "measured": ["Measured at an unlisted temperature: a = 11.100 Å (Tomas et al., Materials Research Bulletin 13, 857, 1978; COD 1525393). The relaxed volume is 3.9% larger. In the measured cell, the relaxed fractional coordinates put every atom within 0.03 Å of its measured place."], "notes_on_the_results": {"notes": ["Relaxed Er₂CdS₄: space group Fd-3m, 14 atoms in the primitive cell, 25.37 Å³ per atom, 5.38 g/cm³", "Neighbours: Er has 6 S at 2.73 Å [ErS₆ octahedron, angles 86 to 94°]. Cd has 4 S at 2.58 Å [CdS₄ tetrahedron]. S has 1 Cd at 2.58 Å and 3 Er at 2.73 Å. The shortest Er–Er distance is 3.97 Å.", "Formation energy: −1.739 eV per atom, from hcp Er (space group P6_3/mmc), hcp Cd (space group P6_3/mmc) and orthorhombic S₈ (space group Fddd).", "Magnetism: no moments survive from a start with parallel spins. Er's 4f moment is left out, since its 4f electrons are held in the core.", "Band gap (rVV10): 1.10 eV, direct, at Γ."]}, "run_times": {"this_calculation": ["VASP, rVV10 single point, 2 runs (14 atoms): 36 s (16 k-points, spin-polarised, light settings) and 82 s (4×4×4 k-mesh) on 16 vCPUs.", "The learned potential PET-OMat, finite-difference Hessian to precondition DFT's relaxation (14 atoms): 22 s on 4 vCPUs (AMD EPYC).", "VASP, rVV10 relaxation (14 atoms, 16 k-points, 3 steps): 98 s on 16 vCPUs (Intel Xeon).", "VASP, rVV10 single point with band energies (14 atoms, 3×3×3 k-mesh, bands at 22 k-points): 97 s on 16 vCPUs (AMD EPYC).", "Together these used 85 vCPU-minutes."]}}